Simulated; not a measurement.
{"formula": "Ni3PtSi4", "space_group": "P2_1/m", "property": "Raman spectrum", "method": {"name": "harmonic modes at Γ, from force constants by perturbation theory in r²SCAN", "program": "The DFT code, with our own scripts for the modes and their symmetries", "known_error": "In our tests on 8 metals, half of 23 measured Raman lines were met within 2.1%, but three were 13 to 15% off."}, "notes": ["Only a few kinds of bond are examined in naming a mode's motion, so it may also stretch others.", "The lines' areas aren't calculated.", "The k-points can move a metal's low modes far: in our tests a denser mesh raised one by half in one metal, and made a large imaginary one real in another.", "The values leave out spin–orbit coupling."], "caution": "Some of these results are doubtful; see the notes after them.", "structure": {"cell": {"a": 5.217, "b": 3.423, "c": 11.401, "beta": 90.28}, "sites": [["Ni", "2e", 0.0028, 0.25, 0.3506], ["Ni", "2e", 0.5063, 0.25, 0.9011], ["Ni", "2e", 0.5065, 0.25, 0.4096], ["Pt", "2e", 0.0048, 0.25, 0.8423], ["Si", "2e", 0.1781, 0.25, 0.5401], ["Si", "2e", 0.2009, 0.25, 0.0415], ["Si", "2e", 0.6632, 0.25, 0.219], ["Si", "2e", 0.676, 0.25, 0.6957]], "relaxed_in": "r²SCAN", "starting_structure": "an ordered model of a disordered alloy, made by putting other elements into a structure from the Materials Project or the Crystallography Open Database and relaxing it with the learned potential PET-OMat"}, "values": {"lines_allowed_by_symmetry": 24, "strongest_line_cm-1": null, "strongest_line_percent_of_area": null, "strongest_line_efficiency_1e-9_per_cm_per_sr": null, "total_efficiency_1e-9_per_cm_per_sr": null, "lines": [{"frequency_cm-1": 76, "symmetry": "Bg", "kinetic_energy_and_motion": "Pt 79%"}, {"frequency_cm-1": 95, "symmetry": "Ag", "kinetic_energy_and_motion": "Pt 69%, Ni 19%"}, {"frequency_cm-1": 132, "symmetry": "Bg", "kinetic_energy_and_motion": "Ni 66%, Si 19%, Pt 15%"}, {"frequency_cm-1": 135, "symmetry": "Ag", "kinetic_energy_and_motion": "Pt 94%"}, {"frequency_cm-1": 149, "symmetry": "Bg", "kinetic_energy_and_motion": "Ni 82%, Si 18%"}, {"frequency_cm-1": 161, "symmetry": "Ag", "kinetic_energy_and_motion": "Ni 75%, Si 16%"}, {"frequency_cm-1": 170, "symmetry": "Ag", "kinetic_energy_and_motion": "Ni 65%, Si 25%"}, {"frequency_cm-1": 172, "symmetry": "Bg", "kinetic_energy_and_motion": "Ni 87%"}, {"frequency_cm-1": 212, "symmetry": "Ag", "kinetic_energy_and_motion": "Ni 71%, Si 28%"}, {"frequency_cm-1": 221, "symmetry": "Ag", "kinetic_energy_and_motion": "Ni 81%, Si 18%"}, {"frequency_cm-1": 236, "symmetry": "Ag", "kinetic_energy_and_motion": "Ni 77%, Si 21%"}, {"frequency_cm-1": 247, "symmetry": "Ag", "kinetic_energy_and_motion": "Ni 59%, Si 40%; stretches Ni–Si"}, {"frequency_cm-1": 250, "symmetry": "Ag", "kinetic_energy_and_motion": "Ni 66%, Si 27%"}, {"frequency_cm-1": 296, "symmetry": "Bg", "kinetic_energy_and_motion": "Si 84%, Ni 16%; stretches Ni–Si"}, {"frequency_cm-1": 311, "symmetry": "Ag", "kinetic_energy_and_motion": "Si 86%; stretches Ni–Si"}, {"frequency_cm-1": 312, "symmetry": "Ag", "kinetic_energy_and_motion": "Si 89%; stretches Ni–Si"}, {"frequency_cm-1": 316, "symmetry": "Bg", "kinetic_energy_and_motion": "Si 87%; stretches Ni–Si"}, {"frequency_cm-1": 332, "symmetry": "Bg", "kinetic_energy_and_motion": "Si 88%; stretches Ni–Si"}, {"frequency_cm-1": 334, "symmetry": "Bg", "kinetic_energy_and_motion": "Si 82%, Ni 17%; stretches Ni–Si"}, {"frequency_cm-1": 338, "symmetry": "Ag", "kinetic_energy_and_motion": "Si 87%; stretches Pt–Si and Ni–Si"}, {"frequency_cm-1": 349, "symmetry": "Ag", "kinetic_energy_and_motion": "Si 85%; stretches Ni–Si"}, {"frequency_cm-1": 375, "symmetry": "Ag", "kinetic_energy_and_motion": "Si 77%, Ni 23%; stretches Ni–Si"}, {"frequency_cm-1": 394, "symmetry": "Ag", "kinetic_energy_and_motion": "Si 91%; stretches Ni–Si and Pt–Si"}, {"frequency_cm-1": 418, "symmetry": "Ag", "kinetic_energy_and_motion": "Si 92%; stretches Ni–Si and Pt–Si"}], "optical_modes_by_where_symmetry_allows_them": {"Raman": "16Ag + 8Bg", "infrared": "7Au + 14Bu"}}, "ground_state": {"method": "r²SCAN", "program": "dft", "energy_above_hull_meV_per_atom": 6, "magnetic_order": "none"}, "notes_on_the_results": {"notes": ["In r²SCAN the crystal has no gap, so any laser would be in resonance.", "A separate calculation of its harmonic spectrum, by frozen waves, found no imaginary mode at its own wavevectors."]}, "run_times": {"this_property": ["r²SCAN DFPT Γ-point phonons with their ground state (16 atoms, 420 k-points): 1.8 h on 16 vCPUs (AMD EPYC)."]}}